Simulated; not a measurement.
{"formula": "AgMoO2(AsO4)", "space_group": "P2_12_12_1", "property": "Bader charges", "method": {"name": "r²SCAN, with Bader's analysis of the density", "program": "our DFT code", "known_error": "In our tests on over 100 crystals, our DFT code's and VASP's mean charges of an element differed by 0.01 e in the median, and by about 0.3 e at most, in perchlorates, where our DFT code's match a calculation with all the electrons."}, "notes": ["Sites are numbered by element in the order of the structure's list, and are given only where an element's atoms differ by 0.05 e or more.", "A Bader charge is not an oxidation state: in a salt it's usually smaller, and in an alloy it also counts how the atoms share the space.", "Our own script averages the atoms' charges, and gives any maximum of the density on a bond between two like atoms of a non-metal or metalloid to those atoms.", "The remaining notes are on the crystal's structure and ground state.", "r²SCAN puts Cu's and Ag's filled d levels too high, so such a compound's gap is typically 0.8 to 1.5 eV too narrow, and can close."], "structure": {"cell": {"a": 6.547, "b": 7.494, "c": 10.044}, "sites": [["Ag", "4a", 0.0154, 0.1459, 0.5059], ["Mo", "4a", 0.2376, 0.7036, 0.3191], ["As", "4a", 0.2444, 0.7084, 0.6606], ["O", "4a", 0.0374, 0.8436, 0.6665], ["O", "4a", 0.0541, 0.1482, 0.1681], ["O", "4a", 0.2294, 0.9114, 0.3887], ["O", "4a", 0.2484, 0.4107, 0.02], ["O", "4a", 0.2405, 0.7483, 0.1491], ["O", "4a", 0.2487, 0.5827, 0.7985]], "relaxed_in": "r²SCAN", "starting_structure": "a calculated one from the Materials Project"}, "values": {"mean_charges_e": {"Ag": 0.82, "Mo": 2.83, "As": 2.86, "O": -1.09}, "charges_of_unlike_sites_e": {"O1": -1.19, "O2": -1.16, "O3": -0.85, "O4": -1.19, "O5": -0.91, "O6": -1.21}, "mean_basin_volumes_Å3": {"Ag": 20.3, "Mo": 9.0, "As": 7.5, "O": 14.4}}, "ground_state": {"method": "r²SCAN", "program": "our DFT code", "energy_above_hull_meV_per_atom": 0, "magnetic_order": "none"}, "run_times": {"this_property": ["Our DFT code, r²SCAN single point with Bader charges (36 atoms, 80 k-points): 29 s on 16 vCPUs (AMD EPYC)."]}}